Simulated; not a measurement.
{"formula": "C3H10CdCl2O2S", "space_group": "Pna2_1", "property": "band gap under pressure", "method": {"name": "r²SCAN+rVV10, from cells of slightly less and more volume with the shape and atoms relaxed, at 0 K", "program": "dft", "known_error": "In our tests of r²SCAN on nine mostly stiff crystals without moments, the gap's dE/d ln V was on average 1.0 eV from the measured one and its dE/dP 7 meV per GPa, though a soft crystal's error per GPa can be many times that."}, "notes": ["Its molecules, chains or layers are only weakly bound to one another, so the modulus, and any slope per GPa, is rough.", "The remaining notes are on the crystal's structure and ground state.", "The gap in r²SCAN+rVV10 is typically 20 to 30% too narrow, by our tests."], "caution": "Some of these results are doubtful; see the notes after them.", "structure": {"cell": {"a": 8.272, "b": 14.225, "c": 7.464}, "sites": [["Cd", "4a", -0.0015, 0.0002, 0.0023], ["H", "4a", 0.0231, 0.5169, 0.3178], ["H", "4a", 0.0705, 0.7657, 0.4943], ["H", "4a", 0.0067, 0.69, 0.3143], ["H", "4a", 0.0945, 0.4899, 0.018], ["H", "4a", 0.092, 0.446, 0.5013], ["H", "4a", 0.1044, 0.3064, 1.0205], ["H", "4a", 0.0571, 0.2295, 0.528], ["H", "4a", 0.2002, 0.1133, 0.7113], ["H", "4a", 0.2115, 0.2039, 0.3704], ["H", "4a", 0.2363, 0.7528, 0.0818], ["C", "4a", 0.0151, 0.6989, 0.4592], ["C", "4a", 0.0274, 0.5096, 0.4628], ["C", "4a", 0.1817, 0.205, 0.5124], ["O", "4a", 0.1999, 0.1111, 0.5794], ["O", "4a", 0.2046, 0.1114, 0.9452], ["S", "4a", 0.1364, 0.6074, 0.5517], ["Cl", "4a", 0.1324, 0.8968, 0.7527], ["Cl", "4a", 0.1678, 0.9193, 0.2541]], "relaxed_in": "r²SCAN+rVV10", "starting_structure": "a measured one from the Crystallography Open Database"}, "values": {"gap_slope_with_pressure_meV_per_GPa": 34.8, "gap_slope_with_log_volume_eV": -0.49, "least_direct_gap_slope_with_log_volume_eV": -0.48, "hydrostatic_bulk_modulus_GPa": 14.2}, "ground_state": {"method": "r²SCAN+rVV10", "program": "dft", "energy_above_hull_meV_per_atom": 116, "band_gap_eV": 4.7, "magnetic_order": "none"}, "notes_on_the_results": {"notes": ["With 2% less and more volume (steps of 0.02 in ln V), and the shape and atoms relaxed, the pressure changes by +0.31 and −0.26 GPa, which is a bulk modulus of 14.2 GPa. Each 1% of volume changes a by 0.31%, b by 0.46% and c by 0.23%.", "The r²SCAN+rVV10 gap changes by +10 meV when squeezed and by −10 meV when stretched, so dE/d ln V is −0.49 eV and dE/dP is 34.8 meV per GPa.", "The gap stays direct, so the least direct gap has nearly the same slope.", "A slope of under 1 eV in the volume is within the method's error, so even its sign is unsure."]}, "run_times": {"this_property": ["r²SCAN+rVV10 relaxation in a fixed cell, 8 runs (76 atoms, 48 k-points): from 72 s (4 steps) to 3.7 min (10 steps) on 16 vCPUs, summing to 17 min.", "r²SCAN+rVV10 single point with band energies, 3 runs (76 atoms, 18 k-points, bands at 34 k-points): 48 to 81 s each on 16 vCPUs (Intel Xeon), summing to 3.4 min.", "Together these used 5.4 vCPU-hours."]}}